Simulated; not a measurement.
{"formula": "MgZnGa2", "space_group": "Cmcm", "property": "electric field gradients and quadrupole couplings", "method": {"name": "r²SCAN", "program": "dft", "known_error": "In our tests on 74 crystals, 83 quadrupole couplings of various elements lay typically 10% from the measured ones, and within 25% four times in five, though small ones can be far off."}, "notes": ["The gradients are for atoms at rest. Vzz is the tensor's principal value of largest size. A coupling is the size of eQVzz/h, for the isotope's tabulated quadrupole moment Q (Stone, IAEA, INDC(NDS)-0833, 2021)."], "caution": "Some of these results are doubtful; see the notes after them.", "structure": {"cell": {"a": 4.14, "b": 10.229, "c": 6.619}, "sites": [["Mg", "4c", 0, 0.0661, 0.25], ["Zn", "4c", 0, 0.7816, 0.25], ["Ga", "8f", 0, 0.3761, 0.0512]], "relaxed_in": "r²SCAN", "starting_structure": "a calculated one from the Alexandria database"}, "values": {"sites": {"Mg": {"Vzz_1e21_V_per_m2": -0.14, "asymmetry": 0.89, "isotope": "25Mg", "quadrupole_coupling_size_MHz": 0.657, "highest_NQR_line_MHz": 0.177}, "Zn": {"Vzz_1e21_V_per_m2": 0.53, "asymmetry": 0.32, "isotope": "67Zn", "quadrupole_coupling_size_MHz": 1.56, "highest_NQR_line_MHz": 0.457}, "Ga": {"Vzz_1e21_V_per_m2": -2.64, "asymmetry": 0.88, "Vzz_axis": "along c (towards a neighbouring Ga)", "isotope": "69Ga", "quadrupole_coupling_size_MHz": 10.9, "highest_NQR_line_MHz": 6.13}}}, "ground_state": {"method": "r²SCAN", "program": "dft", "energy_above_hull_meV_per_atom": 56, "magnetic_order": "none"}, "notes_on_the_results": {"notes": ["By Löwdin's projections, Ga's p orbital along the axis of Vzz holds 0.95 electrons, and the two across it 0.94 each on average. These counts move charge from anions to cations, so they compare only between sites with like neighbours, and to about 0.03 electron. In our tests an imbalance of under 0.2 electron followed the gradient poorly.", "At Mg and Zn, a coarser mesh of k-points may change the gradient by up to a quarter, or by 0.04 × 10²¹ V/m² where it is small.", "Where the asymmetry is near 1, Vzz's sign and axis say little.", "The remaining notes are on the crystal's structure and ground state.", "Another structure of this formula, one from Alexandria in space group Pnma, lies 20 meV per atom below the crystal."]}, "run_times": {"this_property": ["r²SCAN single point with electric field gradients, 2 runs (8 atoms): 11 s (1,350 k-points) and 27 s (2,880 k-points) on 16 vCPUs (Intel Xeon).", "r²SCAN single point (8 atoms, 600 k-points): 38 s on 4 vCPUs (Intel Xeon).", "Together these used 13 vCPU-minutes."]}}